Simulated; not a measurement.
{"formula": "BaTeO3", "space_group": "Pnma", "property": "relaxed structure and formation energy", "method": {"name": "r²SCAN", "program": "our DFT code", "known_error": "On oxides and halides in our tests, it missed measured formation enthalpies by 0.07 eV per atom and volumes by 1% on average. Its competing phases and elements may have used any of our builds. Put on one zero, their energies agreed within 0.13 meV per atom in nine of ten, but about one magnetic run in fifty ended in another state."}, "notes": ["A learned potential took the relaxation's first steps, and DFT finished it. No distortion of lower symmetry was looked for, except any that an order of spins or orbitals brings, so the crystal may be unstable against one.", "The values with spin–orbit coupling rest on a further run, with no atom moved. All the others leave it out. In our tests on six compounds, our DFT code and VASP differed by 0.01 eV per atom on average in the coupling's effect on the formation energy.", "The hull is built from a list of measured and predicted phases of these elements, in the same method. Most of those were relaxed by a learned potential and then loosely by DFT, which in a few left the potential's cell as it was.", "A label such as Ba1 counts that element's sites, in the structure's order.", "The formation energy is relative to bcc Ba, trigonal Te and O₂ molecules.", "The gap in r²SCAN is typically 20 to 30% too narrow, by our tests."], "values": {"formation_energy_eV_per_atom": -2.092, "energy_above_hull_meV_per_atom": 0, "cohesive_energy_eV_per_atom": 4.66, "band_gap_eV": 3.58, "gap_is_direct": true, "least_direct_gap_eV": 3.58, "density_g_per_cm3": 5.49, "volume_Å3_per_atom": 18.92, "magnetic_order": "none", "formation_energy_with_spin_orbit_eV_per_atom": -2.082, "band_gap_with_spin_orbit_eV": 3.55, "least_direct_gap_with_spin_orbit_eV": 3.55, "dimensions_of_bonding": 3, "is_polar": false, "nearest_neighbours_Å": {"Te–O": 1.84, "Ba–O": 2.65}, "neighbours": {"Ba1": "10 O at 2.88 to 3.24 Å [2 more O at 3.59 to 3.65 Å]", "Ba2": "8 O at 2.68 to 3.25 Å", "Ba3": "9 O at 2.65 to 3.17 Å", "Te1, Te2 and Te3": "3 O at 1.84 to 1.88 Å [TeO₃ trigonal pyramid]", "O1": "1 Te at 1.84 Å and 3 Ba (1 at 2.65 and 2 at 3.17 Å)", "O2": "1 Te at 1.86 Å and 2 Ba at 2.67 and 2.88 Å", "O3": "1 Te at 1.86 Å and 4 Ba (1 at 2.70, 2 at 3.09 and 1 at 3.25 Å)", "O4, O5 and O6": "1 Te at 1.87 to 1.88 Å and 3 Ba at 2.68 to 3.24 Å"}, "shortest_distances_of_other_pairs_Å": {"Ba–Te": 3.62}, "lowest_mixture_of_other_formulas": [{"formula": "Ba3Te4O11", "space_group": "P-1", "share_of_atoms": 0.753, "formation_energy_eV_per_atom": -1.95, "structure_is_from": "the Materials Project"}, {"formula": "Ba3TeO6", "space_group": "P-1", "share_of_atoms": 0.233, "formation_energy_eV_per_atom": -2.497, "structure_is_by_analogy": true}, {"formula": "BaTe2", "space_group": "I4/mcm", "share_of_atoms": 0.014, "formation_energy_eV_per_atom": -1.43, "structure_is_from": "the Materials Project"}], "energy_above_that_mixture_meV_per_atom": -22}, "measured": ["Measured at an unlisted temperature: a = 14.784 Å, b = 6.129 Å and c = 12.350 Å (Koçak et al., Zeitschrift für anorganische und allgemeine Chemie 453, 93, 1979; COD 1524715). The relaxed volume is 1.4% larger. In the measured cell, the relaxed fractional coordinates put every atom within 0.05 Å of its measured place.", "Measured on BaTeO3 (P21/m): band gap 3.7 eV (powder, diffuse reflectance).", "Measured on BaTeO3 (P21/m): optical gap 3.8 eV (from a Tauc plot for direct transitions, at an unstated temperature, by diffuse reflectance, on a powder).", "Measured on BaTeO3 (P21/m): smallest direct gap 3.8 eV (powder, diffuse reflectance).", "Measured: volume 18.65 Å³/atom (diffraction)."], "structure": {"cell": {"a": 14.916, "b": 6.149, "c": 12.374}, "sites": [["Ba", "4c", 0.0062, 0.25, 0.1382], ["Ba", "4c", 0.1937, 0.25, 0.8567], ["Ba", "4c", 0.485, 0.25, 0.8722], ["Te", "4c", 0.1612, 0.25, 0.3865], ["Te", "4c", 0.3147, 0.25, 0.1508], ["Te", "4c", 0.361, 0.25, 0.5958], ["O", "4c", 0.0417, 0.25, 0.4248], ["O", "4c", 0.3433, 0.25, 0.0043], ["O", "4c", 0.4761, 0.25, 0.6543], ["O", "8d", 0.1171, 0.52, -0.0007], ["O", "8d", 0.1168, 0.5238, 0.7112], ["O", "8d", 0.1566, 0.0185, 0.2884]], "relaxed_in": "r²SCAN", "before_relaxation": {"source": "a measured one from the Crystallography Open Database", "space_group": "Pnma", "cell": {"a": 14.784, "b": 6.129, "c": 12.35}, "sites": [["Ba", "4c", 0.0056, 0.25, 0.1389], ["Ba", "4c", 0.193, 0.25, 0.8587], ["Ba", "4c", 0.487, 0.25, 0.8733], ["Te", "4c", 0.1619, 0.25, 0.387], ["Te", "4c", 0.3143, 0.25, 0.1493], ["Te", "4c", 0.3608, 0.25, 0.5971], ["O", "4c", 0.043, 0.25, 0.426], ["O", "4c", 0.344, 0.25, 0.005], ["O", "4c", 0.478, 0.25, 0.656], ["O", "8d", 0.118, 0.52, 0.003], ["O", "8d", 0.118, 0.52, 0.71], ["O", "8d", 0.154, 0.023, 0.289]]}}, "notes_on_the_results": {"notes": ["Through its 10 O, Ba1 shares faces with 4 Ba, edges with 3 Ba and 5 Te, and corners with 4 Ba. Through its 8 O, Ba2 shares faces with 4 Ba, an edge with 1 Ba, and corners with 2 Ba and 8 Te. Through its 9 O, Ba3 shares faces with 4 Ba, edges with 2 Ba and 2 Te, and corners with 2 Ba and 5 Te. Through its 3 O, Te1 shares edges with 3 Ba, and corners with 3 Ba. Through its 3 O, Te2 shares an edge with 1 Ba, and corners with 6 Ba. Through its 3 O, Te3 shares edges with 3 Ba, and corners with 4 Ba.", "Another structure of this formula, a measured one (COD 1524714) in space group P2_1/m, lies 5 meV per atom below the crystal, which counts as a tie, and has nearly the same volume.", "The relaxed crystal is itself among the listed phases, one from the Materials Project, and the Materials Project or the COD lists a sample in its space group.", "No moments survive from a start with parallel spins.", "The band gap is direct, at Γ."]}, "run_times": {"relaxation_and_ground_state": ["The learned potential PET-MAD, first guess at the structure, which DFT may not use (60 atoms): 15 s on 4 vCPUs (AMD EPYC).", "Our DFT code, r²SCAN single point, 2 runs (60 atoms): 21 s (8 k-points, spin-polarised) and 30 s (40 k-points) on 16 vCPUs (AMD EPYC).", "Our DFT code, r²SCAN single point (60 atoms, 6 k-points): 25 s on 4 vCPUs (AMD EPYC).", "Our DFT code, r²SCAN relaxation (60 atoms, 8 k-points, 8 steps): 39 s on 16 vCPUs (AMD EPYC).", "Our DFT code, r²SCAN single point with band energies, 2 runs (60 atoms, 8 k-points): 19 s (bands at 8 k-points) and 40 s (bands at 39 k-points) on 16 vCPUs (AMD EPYC).", "Our DFT code, r²SCAN+SOC single point with band energies (60 atoms, 6 k-points, bands at 10 k-points): 69 s on 16 vCPUs (AMD EPYC).", "Together these used 61 vCPU-minutes."]}}